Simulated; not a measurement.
{"formula": "Pt2MnIn", "space_group": "Pmmn", "property": "plasma frequency and Fermi velocity", "method": {"name": "r²SCAN", "program": "The DFT code and BoltzTraP2 26.3.1", "known_error": "In our tests on 28 metals, its plasma frequencies missed the measured ones by 13% in the median and were mostly too high, most of all in the magnets Fe and FeSn, at 1.7 and 2.6 times the measured."}, "notes": ["BoltzTraP2 interpolated the bands from 1721 irreducible k-points. The sums over the Fermi surface are at 300 K, without spin–orbit coupling. The plasma frequency is Drude's, unscreened. All electrons are taken to have one mean free path λ, which isn't calculated. Correlations that make electrons heavier are left out.", "These are the figures of the magnetic order that is given, and can change much with that order.", "The remaining notes are on the crystal's structure and ground state.", "r²SCAN can give a metal moments that are too large, or that the real one lacks, and can choose the wrong order."], "caution": "The crystal's structure or ground state is in some doubt; see the notes after the results.", "structure": {"origin_choice": 2, "cell": {"a": 4.698, "b": 5.792, "c": 4.787}, "sites": [["Pt", "4e", 0.25, 0.5001, 0.2079], ["Mn", "2a", 0.25, 0.25, 0.7203], ["In", "2b", 0.25, 0.75, 0.7061]], "relaxed_in": "r²SCAN", "starting_structure": "a calculated one from the Alexandria database"}, "values": {"plasma_frequency_eV": 4.73, "rms_fermi_velocity_1e5_m_per_s": 7.52, "resistivity_times_mean_free_path_1e-16_ohm_m2": 17.2, "lowest_plasma_frequency_eV": 3.08, "highest_plasma_frequency_eV": 5.45, "resistivity_times_mean_free_path_along_best_axis_1e-16_ohm_m2": 13.3, "resistivity_times_mean_free_path_along_worst_axis_1e-16_ohm_m2": 35.9}, "ground_state": {"method": "r²SCAN", "program": "dft", "energy_above_hull_meV_per_atom": 70, "magnetic_order": "antiferromagnetic", "kind_of_order_is_decided_in_this_method": false}, "notes_on_the_results": {"notes": ["The plasma frequency is 5.45 eV along a, 5.27 along c and 3.08 along b, with a root mean square of 4.73. On their own k-mesh, these sums have 0.25 states per eV and atom at the Fermi level.", "The resistivity times λ is 13.3 × 10⁻¹⁶ Ω m² along a, 14.0 along c and 35.9 along b, with a harmonic mean of 17.2.", "The remaining notes are on the crystal's structure and ground state.", "The magnetic order is undecided, since the lowest states are too close to rank with confidence."]}, "run_times": {"this_property": ["r²SCAN single point with band energies, 12 runs (16 atoms, 432 k-points, spin-polarised): from 78 s (bands at 89 k-points) to 2.3 min (bands at 320 k-points) on 16 vCPUs (Intel Xeon), summing to 22 min.", "BoltzTraP2, band interpolation and Boltzmann transport, 4 runs (16 atoms, 16 bands): from 6 s (230 irreducible k-points) to 15 s (1,721 irreducible k-points) on 4 vCPUs (AMD EPYC), summing to 43 s.", "Together these used 6.0 vCPU-hours."]}}